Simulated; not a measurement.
{"formula": "La2InAlO6", "space_group": "P2_1/c", "property": "orbital make-up of the electronic states", "method": {"name": "r²SCAN, with Löwdin's projections of the states", "program": "our DFT code", "known_error": "In our tests on 61 crystals, our DFT code and VASP agreed within 0.05 eV on a centre and 1 point on a share nine times in ten, but another choice of orbitals often changes a share by 10 to 60% of itself, and typically moves a centre by 0.1 eV, or by 0.3 for an early metal's d and 0.7 for a metal's p."}, "notes": ["Our DFT code projects the states on free atoms' orbitals, made orthogonal by Löwdin's method, and our own script averages over energy, so counts and shares are approximate.", "A shell's centre is the mean energy of the middle 80% of its filled states, over all its element's atoms, and its marks are the means around their 10% and 90% points. Its count includes its share of the bonds, so a formally empty shell has one too.", "What a shell has below the lowest energy that is counted, as in the 2s bands of N, O and F, is left out, so its count can be short.", "Energies are from the valence-band top, and states are counted down to −12 eV, or −17 for In 5s. A shell may have gaps between its marks, so its centre is a mean and needn't be a level. Weight in a distant band can pull a mark far out, and the centre too.", "The shares of the highest filled and the lowest empty state are means over any states that are degenerate with them. Those within 0.3 eV can differ, since a flatter band nearby can outweigh that state.", "The rest of the states lies in shells that aren't named, such as most elements' outer s, or in no orbital, as between the atoms. At the lowest empty state it is so large that the named shells are a poor description. Most metals' empty p shells aren't projected on, so their neighbours' counts and shares take in part of that weight.", "The d shell of La is wide enough to take in part of the neighbours' states, so its weight in the filled states can be too high.", "The f shell of La is empty in the free atom, so its count is mixed in from other states, and its weight in the filled states depends much on the projection.", "r²SCAN puts the empty f levels of La too low, so their share of the lowest empty states can be too high.", "These states are calculated without spin–orbit coupling, which would split In 5p.", "The remaining notes are on the crystal's structure and ground state.", "The gap in r²SCAN is typically 20 to 30% too narrow, by our tests."], "values": {"filled_shells": {"La 5d": {"electrons_per_atom": 1.1, "centre_eV": -2.22, "lower_mark_eV": -4.3, "upper_mark_eV": -0.7}, "La 4f": {"electrons_per_atom": 0.2, "centre_eV": -1.39, "lower_mark_eV": -3.5, "upper_mark_eV": -0.4}, "In 5s": {"electrons_per_atom": 0.5, "centre_eV": -5.18, "lower_mark_eV": -6.1, "upper_mark_eV": -2.4}, "In 5p": {"electrons_per_atom": 0.7, "centre_eV": -3.05, "lower_mark_eV": -4.5, "upper_mark_eV": -1.3}, "Al 3p": {"electrons_per_atom": 0.6, "centre_eV": -3.19, "lower_mark_eV": -4.7, "upper_mark_eV": -1.7}, "O 2p": {"electrons_per_atom": 4.9, "centre_eV": -1.73, "lower_mark_eV": -4.1, "upper_mark_eV": -0.4}}, "shares_within_0.3_eV_of_the_valence_band_top_percent": {"O 2p": 93, "La 5d": 2, "La 4f": 1, "the rest": 4}, "shares_within_0.3_eV_of_the_conduction_band_bottom_percent": {"In 5s": 22, "La 4f": 20, "O 2p": 13, "La 5d": 5, "Al 3p": 1, "the rest": 39}, "shares_of_the_highest_filled_state_percent": {"O 2p": 94, "La 5d": 1, "the rest": 5}, "shares_of_the_lowest_empty_state_percent": {"In 5s": 25, "O 2p": 14, "La 4f": 8, "La 5d": 2, "the rest": 51}}, "structure": {"cell": {"a": 5.592, "b": 5.634, "c": 9.676, "beta": 124.88}, "sites": [["La", "4e", 0.2594, 0.0341, 0.7505], ["In", "2a", 0, 0, 0], ["Al", "2d", 0.5, 0, 0.5], ["O", "4e", 0.1815, 0.0205, 0.2649], ["O", "4e", 0.2727, 0.7001, 0.0436], ["O", "4e", 0.3483, 0.2266, 0.0463]], "relaxed_in": "r²SCAN", "starting_structure": "a calculated one from the Alexandria database"}, "ground_state": {"method": "r²SCAN", "program": "our DFT code", "energy_above_hull_meV_per_atom": 37, "magnetic_order": "none"}, "run_times": {"this_property": ["Our DFT code, r²SCAN single point with density of states (20 atoms, 100 k-points, 700-point k-mesh for the density of states): 42 s on 16 vCPUs (AMD EPYC)."]}}